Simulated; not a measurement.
{"formula": "Cs2Tl2Se3", "space_group": "C2/m", "property": "effective masses", "method": {"name": "r²SCAN+rVV10 without spin–orbit coupling or phonons, as the bare bands' conductivity masses, averaged over each edge's carriers at 300 K", "program": "The DFT code and BoltzTraP2 26.3.1", "known_error": "In our tests against HSE06 with spin–orbit coupling, r²SCAN's mean masses were 8% off for the electrons of 12 semiconductors and 13% off for the holes of nine, which were mostly too light."}, "notes": ["A carrier's mass is the harmonic mean over directions.", "The distance to the next band is the least at one k-point, among the states within 0.1 eV of the edge.", "Spin–orbit coupling on its heavy atoms can change the masses markedly.", "Coordinates of k are in the reciprocal axes of the conventional cell."], "caution": "The crystal's structure or ground state is in some doubt; see the notes after the results.", "structure": {"cell": {"a": 15.555, "b": 4.451, "c": 9.316, "beta": 123.54}, "sites": [["Cs", "4i", 0.4516, 0, 0.2459], ["Tl", "4i", 0.1941, 0, 0.2968], ["Se", "2a", 0, 0, 0], ["Se", "4i", 0.164, 0, 0.584]], "relaxed_in": "r²SCAN+rVV10", "starting_structure": "a calculated one from the Alexandria database"}, "values": {"electron_mass_mₑ": 0.49, "electron_masses_by_direction_mₑ": {"along b": 0.29, "at 16° from the normal to the bc plane": 0.47, "at 16° from c": 1.9}, "electron_density_of_states_mass_mₑ": 0.94, "effective_density_of_conduction_states_at_300_K_per_cm3": 2.3e+19, "conduction_bottom_at": "near k = (0.25, 0, 0.08)", "distance_to_the_next_conduction_band_eV": 1.6, "hole_mass_mₑ": 0.92, "hole_masses_by_direction_mₑ": {"at 14° from the normal to the bc plane": 0.51, "along b": 0.96, "at 14° from c": 4.4}, "hole_density_of_states_mass_mₑ": 2.1, "effective_density_of_valence_states_at_300_K_per_cm3": 7.8e+19, "valence_top_at": "near k = (0.04, 0.23, 0.47)", "distance_to_the_next_valence_band_eV": 0.74}, "ground_state": {"method": "r²SCAN+rVV10", "program": "dft", "energy_above_hull_meV_per_atom": 52, "magnetic_order": "none"}, "notes_on_the_results": {"notes": ["The remaining notes are on the crystal's structure and ground state.", "The crystal's relaxation moved far from the starting structure.", "In r²SCAN+rVV10, a gap as narrow as this crystal's is often half the real one, or less."]}, "run_times": {"this_property": ["r²SCAN+rVV10 single point with band energies, 5 runs (7 atoms, 96 k-points): from 9 s to 16 s (both of those: bands at 320 k-points) on 16 vCPUs, summing to 63 s.", "r²SCAN+rVV10 single point with band energies (7 atoms, 96 k-points, bands at 2 k-points): 22 s on 4 vCPUs (Intel Xeon).", "BoltzTraP2, band interpolation and Boltzmann transport (7 atoms, 2 bands, 565 irreducible k-points): 4 s on 4 vCPUs (AMD EPYC).", "Together these used 19 vCPU-minutes."]}}